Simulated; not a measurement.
{"fragment": "CH3OH", "formula": "CH4O", "covered_by": "F*, 12 in the cell, or 11.9 a nm²", "face": "Rh(111)", "about": "Part of a network of reactions for the thermal atomic layer deposition of Rh on itself. The slab was cut from the crystal at rev-vdW-DF2's lattice (a = 3.811 Å), and is 6.6 Å thick, with its lowest 50% of atoms held. In rev-vdW-DF2's tests of this slab with Cl, CO and an adatom, a finer k-mesh than the energies' moved an energy of adsorption by up to 0.01 eV (0.6%), a wider cell (where the site was the same) by 0.04 eV (2.1%), and more held layers by 0.06 eV (3.0%), where the percentages are of those energies' mean size. The clean slab has no moment in rev-vdW-DF2, but r²SCAN+rVV10 has a magnetic state that is 3 meV an atom lower, which isn't used.", "method": "Plane-wave PAW DFT in our DFT code. rev-vdW-DF2 made the structures and vibrations, from starts that learned potentials proposed, and r²SCAN+rVV10, optB88-vdW and RPBE are single points on those structures. optB88-vdW is close kin to rev-vdW-DF2, so their agreement shows little. RPBE has no dispersion, so it binds large fragments too weakly, to the slab and to each other. A star marks what is adsorbed. Energies are electronic, with no zero-point energy unless they say so. PET-MAD ran with D3 dispersion. The slab is Rh64, with its lowest 32 atoms held, in a cell of 1.01 nm² by 25 Å, with a dipole correction. Its k-mesh is 2×2 shifted for structures and 3×3 shifted for energies, which are extrapolated from a Gaussian smearing of 0.2 eV. Each energy had a search for lower electronic states. rev-vdW-DF2's also tested for a magnet, and the other methods have spin only where it found one. In a bond or a structure the slab's atoms are marked (s) and the layer's (l), and z is from the slab's highest atom under the layer alone. Atoms count as bonded within 1.22 times the sum of their covalent radii plus 0.1 Å, and hollows of different stacking aren't told apart. Wavenumbers are with the slab held still, so by the reduced mass the stretch of a bond to one of its atoms is too low, by up to about half where that atom is much the lighter. The layer is held still too, so the stretch of a heavy atom's bond to one of its light atoms can be several times too low. The layer's copies are spectators, and whatever the equation names is added to them. Every structure has that same count, which stay whole on the slab but are arranged anew, and its energy is taken against the layer alone, as its own search arranged it, which needn't be the lowest way. What is added can squeeze the spectators into the rest of a small cell, which can cost more than on a wide face at this coverage. Only a metal atom that is added, bare or in a complex, may bond to spectators, and not if one of its ligands is their like. Any other bond to one counts as another species, and so as another step. Whether such a layer would form, or last at a process's temperature, isn't tested here.", "the_layer_alone_in_rev-vdW-DF2": {"copies_by_their_bonds": {"F to 2 Rh": 6, "F to 1 Rh": 4, "F to 3 Rh": 2}}, "known_errors": ["Against 9 binding energies of H, O and small molecules on Ru, Rh and Ir, derived from measurements, the mean absolute error was 0.33 eV (29% of the mean size) in rev-vdW-DF2, 0.49 (43%) in r²SCAN+rVV10, 0.33 (29%) in optB88-vdW and 0.29 (25%) in RPBE. In rev-vdW-DF2, all of them were too strong. RPBE's error is mostly that of NH₃ and two alkanes, which it binds too weakly or not at all. In rev-vdW-DF2, 7 differences between them of over 0.2 eV (0.61 on average) were 25% off, and 100% had the right sign. So rev-vdW-DF2 missed our pass mark (0.2 eV and 25%, with differences under 50% off and 85% right in sign). Trends between faces are barely tested. No measured case had a halogen, a precursor or a large ligand, or was on Mo or a compound.", "That check is of clean faces. Among spectators only two values were checked, water's binding among O on Ru and CO's barrier to burning among O on Rh (with 0.44 of a layer, against the measured 0.5), and the mean absolute error was 0.18 eV (20% of the mean size) in rev-vdW-DF2, 0.33 (37%) in r²SCAN+rVV10, 0.18 (21%) in optB88-vdW and 0.27 (30%) in RPBE. These are too few for a pass.", "A lower arrangement may exist. A fragment that is no step's reactant has seldom had such a start.", "Of 161 random states and tops on covered faces, a search twice as long from another seed found one lower by over 0.1 eV for 29 (18%), by 1.12 eV at most, and only a higher one for 25. It found one for 1 of the 2 that had none.", "In 14 random cases with no spin in the narrower cells, VASP's r²SCAN+rVV10 gave the saddles' heights over their two ends within 0.008 eV of this program's on average (1.0% of their mean size), and 0.04 eV at worst."], "search": "The learned potential PET-MAD relaxed 72 starts, and then 32 changes to the lowest. Another learned potential relaxed the lowest again. DFT relaxed 5 of the proposed structures.", "reaction": "CH3OH(g) → CH3OH*", "its_energy_eV": {"covered": {"rev-vdW-DF2": -1.44, "r²SCAN+rVV10": -1.63, "optB88-vdW": -1.5, "RPBE": -0.46, "range": "1.17 eV, 93% of their mean size (0.19 eV without RPBE)", "signs": "agree"}, "clean": {"rev-vdW-DF2": -0.66, "r²SCAN+rVV10": -0.82, "optB88-vdW": -0.7, "RPBE": -0.03}}, "rise_from_the_clean_face_eV": {"rev-vdW-DF2": -0.78, "r²SCAN+rVV10": -0.8, "optB88-vdW": -0.81, "RPBE": -0.43, "range": "0.38 eV, 54% of their mean size (0.03 eV without RPBE)", "signs": "agree"}, "in_rev-vdW-DF2": {"bonded": "O to 1 Rh", "bonded_on_the_clean_face": "O to 1 Rh", "bonds_to_the_slab_Å": {"O5–Rh(s)": [2.06]}, "own_bonds_Å": {"C1–H2": 1.1, "C1–H3": 1.1, "C1–H4": 1.09, "C1–O5": 1.45, "O5–H6": 1.01}, "bader_charge_e": 0.28, "bader_charges_e": {"C1": 0.44, "H2": 0.07, "H3": 0.06, "H4": 0.08, "O5": -1.02, "H6": 0.65}, "work_function_eV": {"the_layer_alone": 8.14, "with_it": 7.25}, "wavenumbers_cm-1": "77 162 184 208 233 393 707 954 1114 1132 1398 1409 1423 1433 2869 2960 3039 3086", "to_the_nearest_spectators_Å": ["H6–F(l) 1.53", "O5–F(l) 2.71", "O5–F(l) 2.80"], "structure_Å": "C1 0.00 0.00 3.19; H2 -0.98 -0.50 3.20; H3 0.57 -0.24 4.10; H4 -0.09 1.08 3.09; O5 0.80 -0.48 2.08; H6 1.19 -1.40 2.26; Rh(s) 0.62 -0.36 0.03; F(l) 1.92 -2.70 1.93; F(l) 3.49 -0.28 1.86; F(l) -0.87 -2.73 1.86"}, "run_times": ["a search for a fragment's layers with the learned potential PET-MAD (88 atoms): 1,709 s on 16 vCPUs (AMD EPYC).", "anneals by molecular dynamics, and relaxations with a learned potential, and not DFT (76 atoms): 104 s on one shared H100.", "relaxations with a learned potential, and not DFT, 2 runs (76 to 82 atoms): 2 s each on one shared H100.", "rev-vdW-DF2 relaxation of a slab in our DFT code, 9 runs (76 to 82 atoms): 58 to 472 s each on 16 vCPUs (AMD EPYC, Intel Xeon).", "rev-vdW-DF2 single point on a slab in our DFT code, with a search for lower electronic states, 4 runs (76 to 82 atoms): 35 to 1,778 s each on 16 vCPUs (AMD EPYC, Intel Xeon).", "a search for a fragment's poses with the learned potential PET-MAD (70 atoms): 238 s on 16 vCPUs (AMD EPYC).", "a search for a fragment's poses among spectators with the learned potential PET-MAD (82 atoms): 372 s on 16 vCPUs (Intel Xeon).", "r²SCAN+rVV10 single point on a slab in our DFT code, with a search for lower electronic states, 2 runs (76 to 82 atoms): 178 to 412 s each on 16 vCPUs (AMD EPYC, Intel Xeon).", "optB88-vdW single point on a slab in our DFT code, with a search for lower electronic states, 2 runs (76 to 82 atoms): 57 to 175 s each on 16 vCPUs (AMD EPYC, Intel Xeon).", "RPBE single point on a slab in our DFT code, with a search for lower electronic states, 2 runs (76 to 82 atoms): 43 to 48 s each on 16 vCPUs (AMD EPYC).", "rev-vdW-DF2 force constants of an adsorbate by finite differences in our DFT code (82 atoms): 647 s on 16 vCPUs (AMD EPYC)."]}